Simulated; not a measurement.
{"formula": "Sc3IrGaAl2Ge2", "space_group": "Amm2", "property": "orbital make-up of the electronic states", "method": {"name": "r²SCAN, with Löwdin's projections of the states", "program": "our DFT code", "known_error": "In our tests on 61 crystals, our DFT code and VASP agreed within 0.05 eV on a centre and 1 point on a share nine times in ten, but another choice of orbitals often changes a share by 10 to 60% of itself, and typically moves a centre by 0.1 eV, or by 0.3 for an early metal's d and 0.7 for a metal's p."}, "notes": ["Our DFT code projects the states on free atoms' orbitals, made orthogonal by Löwdin's method, and our own script averages over energy, so counts and shares are approximate.", "A shell's centre is the mean energy of the middle 80% of its filled states, over all its element's atoms, and its marks are the means around their 10% and 90% points. Its count includes its share of the bonds, so a formally empty shell has one too.", "Energies are from the Fermi level, and states are counted down to −12 eV, or −17 for Sc 3d, Ga 4s, Ga 4p, Al 3p, Ge 4s and Ge 4p. A shell may have gaps between its marks, so its centre is a mean and needn't be a level. Weight in a distant band can pull a mark far out, and the centre too.", "Densities of states are of both spins, and are converged to about 5%, except beside narrow peaks and in dips. Those at the Fermi level are averaged over about 0.1 eV, so beside a steep edge they take in its tail.", "The rest of the states lies in shells that aren't named, such as most elements' outer s, or in no orbital, as between the atoms. Most metals' empty p shells aren't projected on, so their neighbours' counts and shares take in part of that weight.", "The d shell of Sc is wide enough to take in part of the neighbours' states, so its weight in the filled states and at the Fermi level can be too high.", "These states are calculated without spin–orbit coupling, which would split Ir 5d."], "structure": {"cell": {"a": 4.07, "b": 11.498, "c": 6.682}, "sites": [["Sc", "2a", 0, 0, 0], ["Sc", "4d", 0, 0.2062, 0.3778], ["Ir", "2a", 0, 0, 0.5916], ["Ga", "2b", 0.5, 0, 0.3452], ["Al", "4e", 0.5, 0.1172, 0.7041], ["Ge", "4e", 0.5, 0.1681, 0.0842]], "relaxed_in": "r²SCAN", "starting_structure": "a calculated one from the Open Quantum Materials Database"}, "values": {"filled_shells": {"Sc 3d": {"electrons_per_atom": 1.9, "centre_eV": -2.52, "lower_mark_eV": -6.5, "upper_mark_eV": -0.5}, "Ir 5d": {"electrons_per_atom": 8.1, "centre_eV": -3.51, "lower_mark_eV": -5.2, "upper_mark_eV": -2.1}, "Ga 4s": {"electrons_per_atom": 1.1, "centre_eV": -7.66, "lower_mark_eV": -10.9, "upper_mark_eV": -3.0}, "Ga 4p": {"electrons_per_atom": 2.4, "centre_eV": -4.19, "lower_mark_eV": -9.2, "upper_mark_eV": -1.2}, "Al 3p": {"electrons_per_atom": 2.2, "centre_eV": -4.32, "lower_mark_eV": -9.4, "upper_mark_eV": -1.3}, "Ge 4s": {"electrons_per_atom": 1.3, "centre_eV": -9.55, "lower_mark_eV": -11.1, "upper_mark_eV": -5.0}, "Ge 4p": {"electrons_per_atom": 3.2, "centre_eV": -3.51, "lower_mark_eV": -6.7, "upper_mark_eV": -1.7}}, "states_at_the_fermi_level_per_eV_per_atom": 0.27, "mean_states_per_eV_per_atom_in_ranges_from_the_fermi_level": {"−1.5 to 0 eV": 0.3, "−0.3 to 0 eV": 0.23, "0 to 0.3 eV": 0.33, "0 to 1.5 eV": 0.62}, "shares_at_the_fermi_level_percent": {"Sc 3d": 64, "Al 3p": 9, "Ir 5d": 8, "Ga 4p": 6, "Ge 4p": 5, "Ge 4s": 1, "Ga 4s": 1, "the rest": 6}, "states_at_the_fermi_level_per_eV_per_atom_of_its_element": {"Sc 3d": 0.51, "Ir 5d": 0.19, "Ga 4s": 0.014, "Ga 4p": 0.13, "Al 3p": 0.11, "Ge 4s": 0.009, "Ge 4p": 0.062}}, "ground_state": {"method": "r²SCAN", "program": "our DFT code", "energy_above_hull_meV_per_atom": 0, "magnetic_order": "none"}, "notes_on_the_results": {"notes": ["Within 1.5 eV of the Fermi level the density of states, per eV and atom and averaged over about 0.1 eV, is highest (1.03) at +0.90 eV. Within 1.5 eV of the Fermi level it is lowest (0.14) at −0.70 eV."]}, "run_times": {"this_property": ["Our DFT code, r²SCAN single point with density of states (9 atoms, 324 k-points, 2,304-point k-mesh for the density of states): 36 s on 16 vCPUs (AMD EPYC)."]}}